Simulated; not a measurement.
{"formula": "Zr2ON2", "space_group": "P1", "property": "orbital make-up of the electronic states", "method": {"name": "r²SCAN, with Löwdin's projections of the states", "program": "our DFT code", "known_error": "In our tests on 61 crystals, our DFT code and VASP agreed within 0.05 eV on a centre and 1 point on a share nine times in ten, but another choice of orbitals often changes a share by 10 to 60% of itself, and typically moves a centre by 0.1 eV, or by 0.3 for an early metal's d and 0.7 for a metal's p."}, "notes": ["Our DFT code projects the states on free atoms' orbitals, made orthogonal by Löwdin's method, and our own script averages over energy, so counts and shares are approximate.", "A shell's centre is the mean energy of the middle 80% of its filled states, over all its element's atoms, and its marks are the means around their 10% and 90% points. Its count includes its share of the bonds, so a formally empty shell has one too.", "What a shell has below the lowest energy that is counted, as in the 2s bands of N, O and F, is left out, so its count can be short.", "Energies are from the valence-band top, and states are counted down to −12 eV. A shell may have gaps between its marks, so its centre is a mean and needn't be a level. Weight in a distant band can pull a mark far out, and the centre too.", "The shares of the highest filled and the lowest empty state are means over any states that are degenerate with them. Those within 0.3 eV can differ, since a flatter band nearby can outweigh that state.", "The rest of the states lies in shells that aren't named, such as most elements' outer s, or in no orbital, as between the atoms. Most metals' empty p shells aren't projected on, so their neighbours' counts and shares take in part of that weight.", "The remaining notes are on the crystal's structure and ground state.", "The gap in r²SCAN is typically 20 to 30% too narrow, by our tests."], "structure": {"cell": {"a": 8.777, "b": 8.786, "c": 8.788, "alpha": 109.71, "beta": 109.34, "gamma": 109.31}, "sites": [["Zr", "1a", 0, 0, 0], ["Zr", "1a", 0.004, 0.5099, 0.4992], ["Zr", "1a", 0.0351, 0.2796, 0.8207], ["Zr", "1a", 0.2225, 0.2493, 0.5355], ["Zr", "1a", 0.2473, 0.0359, 0.7747], ["Zr", "1a", 0.2605, 0.5412, 0.2873], ["Zr", "1a", 0.2934, 0.8271, 0.0347], ["Zr", "1a", 0.4725, 0.7924, 0.7537], ["Zr", "1a", 0.5028, 0.5677, 0.0658], ["Zr", "1a", 0.5109, 0.0701, 0.5654], ["Zr", "1a", 0.5504, 0.2949, 0.3203], ["Zr", "1a", 0.7196, 0.7535, 0.5402], ["Zr", "1a", 0.7482, 0.0362, 0.2739], ["Zr", "1a", 0.7692, 0.5461, 0.7876], ["Zr", "1a", 0.8046, 0.3288, 0.043], ["Zr", "1a", 0.9827, 0.7977, 0.2549], ["O", "1a", 0.2481, 0.5767, 0.0516], ["O", "1a", 0.2707, 0.5037, 0.5233], ["O", "1a", 0.2894, 0.0822, 0.0554], ["O", "1a", 0.4822, 0.3186, 0.5484], ["O", "1a", 0.5314, 0.0742, 0.8361], ["O", "1a", 0.7137, 0.5313, 0.0163], ["O", "1a", 0.7709, 0.8107, 0.3301], ["O", "1a", 0.9903, 0.2842, 0.5591], ["N", "1a", 0.0227, 0.2704, 0.0589], ["N", "1a", 0.0301, 0.5844, 0.2988], ["N", "1a", 0.0311, 0.7632, 0.0247], ["N", "1a", 0.2155, 0.769, 0.7521], ["N", "1a", 0.2292, 0.9983, 0.5159], ["N", "1a", 0.3027, 0.3142, 0.8199], ["N", "1a", 0.4821, 0.4921, 0.2687], ["N", "1a", 0.4941, 0.8111, 0.5163], ["N", "1a", 0.5171, 0.032, 0.3188], ["N", "1a", 0.5308, 0.7978, 0.016], ["N", "1a", 0.7239, 0.777, 0.799], ["N", "1a", 0.7433, 0.262, 0.2359], ["N", "1a", 0.7876, 0.2981, 0.7713], ["N", "1a", 0.7993, 0.5456, 0.5578], ["N", "1a", 0.9843, 0.0045, 0.7354], ["N", "1a", 0.9974, 0.0536, 0.2566]], "relaxed_in": "r²SCAN", "starting_structure": "a calculated one from the Materials Project"}, "values": {"filled_shells": {"Zr 4d": {"electrons_per_atom": 1.9, "centre_eV": -3.12, "lower_mark_eV": -4.8, "upper_mark_eV": -1.1}, "O 2p": {"electrons_per_atom": 4.9, "centre_eV": -3.88, "lower_mark_eV": -5.0, "upper_mark_eV": -1.6}, "N 2p": {"electrons_per_atom": 4.2, "centre_eV": -2.02, "lower_mark_eV": -3.9, "upper_mark_eV": -0.5}}, "shares_within_0.3_eV_of_the_valence_band_top_percent": {"N 2p": 80, "Zr 4d": 9, "O 2p": 7, "the rest": 4}, "shares_within_0.3_eV_of_the_conduction_band_bottom_percent": {"Zr 4d": 90, "N 2p": 5, "O 2p": 2, "the rest": 2}, "shares_of_the_highest_filled_state_percent": {"N 2p": 83, "Zr 4d": 8, "O 2p": 5, "the rest": 4}, "shares_of_the_lowest_empty_state_percent": {"Zr 4d": 92, "N 2p": 4, "O 2p": 2, "the rest": 2}}, "ground_state": {"method": "r²SCAN", "program": "our DFT code", "energy_above_hull_meV_per_atom": 0, "magnetic_order": "none"}, "run_times": {"this_property": ["Our DFT code, r²SCAN single point with density of states (40 atoms, 4×4×4 k-mesh, 8×8×8 k-mesh for the density of states): 11 min on 16 vCPUs (AMD EPYC)."]}}